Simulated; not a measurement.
{"formula": "SnTe", "space_group": "Fm-3m", "property": "surface energy and work function", "of": {"face": "(1 0 0)", "termination": "SnTe, with SnTe at 3.16 Å beneath it as cut"}, "method": {"name": "r²SCAN+rVV10 on a slab", "program": "dft", "known_error": "In our r²SCAN tests, work functions were 0.2 eV too low on average and up to 0.7 (37 faces of 16 crystals), and five elements' mean surface energies within 21% of measurement; compounds' are untested."}, "notes": ["The surface stress is rough: in our test on one face of a metal, it went from 0.8 to 1.9 N/m with the mesh and the thickness.", "The cut breaks 10.0 Sn–Te (3.16 Å) bonds per nm², for the two new faces together.", "The slab is bare and stoichiometric. A learned potential (PET-OMat) chose its cut and starting positions, from which r²SCAN+rVV10 relaxed it. A reconstruction may have been missed, and no other thickness was tried.", "The values leave out spin–orbit coupling.", "The remaining notes are on the crystal's structure and ground state.", "The ground state's two gaps alone don't show whether spin–orbit coupling has inverted the bands."], "caution": "Some of these results are doubtful; see the notes after them.", "values": {"surface_energy_J_per_m2": 0.34, "work_function_eV": null, "tensile_surface_stress_averaged_over_directions_N_per_m": -0.1, "outer_atoms_move_out_from_slab_middle_A": {"Sn": -0.16, "Te": -0.05}}, "structure": {"cell": {"a": 6.33}, "sites": [["Sn", "4a", 0, 0, 0], ["Te", "4b", 0.5, 0.5, 0.5]], "relaxed_in": "r²SCAN+rVV10", "starting_structure": "a measured one from the Crystallography Open Database", "slab": {"atoms": 10, "thickness_A": 15.8, "surface_cell": {"a": 4.48, "b": 4.48, "gamma": 90.0}}}, "ground_state": {"method": "r²SCAN+rVV10", "program": "dft", "energy_above_hull_meV_per_atom": 0, "magnetic_order": "none"}, "notes_on_the_results": {"notes": ["The crystal has next to no gap, but the slab has one of 0.40 eV, and its Fermi level is taken at the middle of that. So its levels are unreliable, and aren't given as values.", "The atoms of so soft a crystal can stay where the learned potential left them, with forces under the limit, so the outer atoms' moves are unsure.", "The remaining notes are on the crystal's structure and ground state.", "The ground state's bands, in r²SCAN+rVV10, touch or overlap only slightly, and that functional can close a real gap."]}, "run_times": {"this_property": ["The learned potential PET-OMat, first guess at the structure, which DFT may not use (2 atoms): 9 s on 4 vCPUs (AMD EPYC).", "The learned potential PET-OMat, screening and relaxations of candidate slabs, 3 runs (at most 128 atoms): from 16 s (1 face) to 47 s (8 faces) on 16 vCPUs (AMD EPYC), summing to 84 s.", "r²SCAN+rVV10 relaxation in a fixed cell, 5 runs (cell with vacuum): from 40 s (10 atoms, 81 k-points, 4 steps) to 6.7 min (28 atoms, 30 k-points, 5 steps) on 16 vCPUs, summing to 11 min.", "r²SCAN+rVV10 single point, 5 runs: from 26 s (2 atoms, 3,393 k-points) to 58 s (4 atoms, 1,827 k-points) on 4 vCPUs (AMD EPYC), summing to 3.6 min.", "r²SCAN+rVV10 single point, 4 runs (cell with vacuum): from 31 s (14 atoms, 117 k-points) to 73 s (28 atoms, 63 k-points) on 16 vCPUs, summing to 3.0 min.", "r²SCAN+rVV10 single point with band energies, 5 runs (cell with vacuum): from 24 s (10 atoms, 169 k-points, bands at 23 k-points) to 2.8 min (28 atoms, 63 k-points, bands at 16 k-points) on 16 vCPUs, summing to 5.3 min.", "Together these used 5.7 vCPU-hours.", "These runs were for 5 cuts of its faces together."]}}